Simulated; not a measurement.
{"formula": "Au8Zn2Ge", "space_group": "Cm", "property": "Bader charges", "method": {"name": "r²SCAN, with Bader's analysis of the density", "program": "our DFT code", "known_error": "In our tests on over 100 crystals, our DFT code's and VASP's mean charges of an element differed by 0.01 e in the median, and by about 0.3 e at most, in perchlorates, where our DFT code's match a calculation with all the electrons."}, "notes": ["Sites are numbered by element in the order of the structure's list, and are given only where an element's atoms differ by 0.05 e or more.", "A Bader charge is not an oxidation state: in a salt it's usually smaller, and in an alloy it also counts how the atoms share the space.", "Our own script averages the atoms' charges, and gives any maximum of the density on a bond between two like atoms of a non-metal or metalloid to those atoms.", "Electrons between the atoms, as in an electride, count as an atom's unless the density has a maximum there.", "The values leave out spin–orbit coupling."], "structure": {"cell": {"a": 7.933, "b": 10.904, "c": 4.761, "beta": 111.82}, "sites": [["Au", "2a", 0, 0, 0], ["Au", "2a", 0.2957, 0, 0.7937], ["Au", "4b", 0.021, 0.2768, 0.9347], ["Au", "4b", 0.2138, 0.3659, 0.5473], ["Au", "4b", 0.3297, 0.1411, 0.3144], ["Zn", "4b", 0.0299, 0.1489, 0.4622], ["Ge", "2a", 0.6782, 0, 0.0379]], "relaxed_in": "r²SCAN", "starting_structure": "a calculated one from the Alexandria database"}, "values": {"mean_charges_e": {"Au": -0.23, "Zn": 0.67, "Ge": 0.49}, "charges_of_unlike_sites_e": {"Au1": -0.33, "Au2": -0.27, "Au3": -0.2, "Au4": -0.27, "Au5": -0.14}, "mean_basin_volumes_Å3": {"Au": 19.1, "Zn": 11.6, "Ge": 15.2}}, "ground_state": {"method": "r²SCAN", "program": "our DFT code", "energy_above_hull_meV_per_atom": 42, "magnetic_order": "none"}, "run_times": {"this_property": ["Our DFT code, r²SCAN single point with Bader charges (11 atoms, 480 k-points): 34 s on 16 vCPUs (Intel Xeon)."]}}